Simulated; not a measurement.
{"formula": "Mn5Sb4", "space_group": "I4/m", "property": "magnetic ground state among collinear orders", "method": {"name": "r²SCAN", "program": "dft", "known_error": "On metals of V to Ni other than oxides and halides in our tests, it told rightly whether a magnet has a net moment or is an antiferromagnet in 82 of 96, made strong magnets' net moments 14% too large on average, and gave moments to 13 of 22 that have no magnetic order. Its competing phases and elements may have used any of our builds. Put on one zero, their energies agreed within 0.13 meV per atom in nine of ten, but about one magnetic run in fifty ended in another state."}, "notes": ["The moments are spins alone, and a site's is that within a sphere whose radius is about 0.4 of its atom's shortest bond.", "A label such as Mn1 counts that element's sites, in the structure's order.", "The values with spin–orbit coupling rest on a further run, with no atom moved and the spins started along c. All the others leave it out.", "The polarisation is averaged over about 0.1 eV.", "Moments that are too large can reverse the polarisation's sign, as they do in iron.", "In our tests r²SCAN made most magnetic metals' net moments too large, a few by over half. A weak moment can be several times too large, and even a large one may not be real.", "r²SCAN's large moments on Mn made several metals' volumes over 5% too large in our tests."], "caution": "Some of these results are doubtful; see the notes after them.", "structure": {"cell": {"a": 10.09, "c": 3.976}, "sites": [["Mn", "2a", 0, 0, 0], ["Mn", "8h", 0.3133, 0.4049, 0], ["Sb", "8h", 0.0798, 0.2654, 0]], "relaxed_in": "r²SCAN", "starting_structure": "a calculated one from the Alexandria database"}, "values": {"magnetic_order": "ferrimagnetic", "kind_of_order_is_decided_in_this_method": true, "net_moment_μB_per_formula_unit": 11.11, "magnetisation_T": 0.64, "site_moments_μB": {"Mn1": -3.95, "Mn2": 3.91, "Sb": -0.14}, "spin_polarisation_at_fermi_level_percent": 62, "with_spin_orbit": {"sizes_of_spin_moments_μB": {"Mn": 3.92}, "net_spin_moment_μB_per_formula_unit": 11.08}, "without_it_on_the_same_k_points": {"sizes_of_spin_moments_μB": {"Mn": 3.91}, "net_spin_moment_μB_per_formula_unit": 11.05}, "list_of_orders": [{"order": "the ground state's order (spins opposed in all of the Mn1–Mn2 pairs at 2.92 Å and none of the Mn2–Mn2 pairs at 3.84 Å)", "energy_meV_per_magnetic_atom": -3.6}, {"order": "parallel spins", "energy_meV_per_magnetic_atom": 0}, {"order": "spins opposed in all of the Mn1–Mn2 pairs at 2.92 Å and all of the Mn2–Mn2 pairs at 3.84 Å", "energy_meV_per_magnetic_atom": 14.2}]}, "ground_state": {"method": "r²SCAN", "program": "dft", "energy_above_hull_meV_per_atom": 68}, "notes_on_the_results": {"notes": ["By their coarse meshes of k-points, the list's energies can be several meV off.", "Spins are opposed in all of the Mn1–Mn2 pairs at 2.90 Å and in none of the Mn2–Mn2 pairs at 2.99 Å.", "This is the lowest state found from 18 collinear starts. The list's distances and energies, per Mn, are from rougher runs with fewer k-points, on the structure relaxed from parallel spins. With the two compared states relaxed and with the full k-points, this state lies 5.7 meV per Mn below parallel spins. The list leaves out further states, from +31 up."]}}